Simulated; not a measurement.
{"formula": "Y3ScZn2", "space_group": "P4/mmm", "property": "optical response and colour of a metal", "method": {"name": "r²SCAN", "program": "dft", "known_error": "In our tests on 21 metals, its reflectance near 633 nm missed the measured one by 4 percentage points in the median, but by 19 to 28 in copper, TiN and AuAl₂, and in an earlier test by 38 in VN."}, "notes": ["The spectrum is that of independent particles, without local fields or spin–orbit coupling. The free electrons' damping isn't calculated, but taken as 0.1 eV. The transitions between bands are smeared by 0.1 eV, and their lifetimes, which would smooth peaks and dips, are left out.", "A reflectance is a flat surface's at normal incidence, and the colour is that of its mirror reflection in daylight. They and ε are means over polarisations. The film is free-standing and has that mean ε, and the sunlight is AM1.5G. The sphere is far smaller than the wavelength, and a value for a range is a mean over photon energy. The dip is the lowest clear local minimum from 390 to 750 nm, and its place is only rough.", "These are the figures of the magnetic order that is given, and can change much with that order. The plasma energy and colour can be far off if the moments are false.", "The lowest plasmon is taken as the first energy at which ε₁ rises through zero with an ε₂ under 2, or under 5 if that zero is sharp. The strongest peak of energy loss can lie far higher. Over 8 eV ε₁ often grazes zero, so the plasmon can be many eV wide, and another zero could have counted. Its energy hasn't been tested against measurement.", "The remaining notes are on the crystal's structure and ground state.", "r²SCAN can give a metal moments that are too large, or that the real one lacks, and can choose the wrong order."], "values": {"unscreened_plasma_energy_of_free_electrons_eV": 3.16, "least_unscreened_plasma_energy_over_polarisations_eV": 2.26, "polarisation_of_plasmon_and_onset": "across c", "lowest_plasmon_eV": 12.58, "interband_onset_eV": null, "reflectance_percent": {"450 nm": 48, "550 nm": 48, "633 nm": 45, "650 nm": 45}, "permittivity_at_633_nm": {"ε1": 2.8, "ε2": 15}, "dip_in_reflectance": {"wavelength_nm": 660, "reflectance_percent": 45}, "interband_ε2": {"0.5 eV": 32, "0.75 eV": 24, "1 eV": 27, "1.25 eV": 28, "1.5 eV": 18, "2 eV": 15, "3 eV": 12, "5 eV": 5.0}, "colour_CIELAB": {"L*": 75, "a*": -2, "b*": 0, "C*": 2}, "sunlight_absorbed_by_an_opaque_piece_percent": 47, "daylight_through_a_10_nm_film_percent": 29, "width_of_hyperbolic_range_eV": 0.0, "absorption_of_a_small_sphere_in_water_um2_per_um3": {"400 to 700 nm": 18, "700 to 1350 nm": 7.1}, "mean_interband_ε2_from_800_to_2500_nm": 25}, "structure": {"cell": {"a": 3.553, "c": 11.898}, "sites": [["Y", "1a", 0, 0, 0], ["Y", "2g", 0, 0, 0.2998], ["Sc", "1d", 0.5, 0.5, 0.5], ["Zn", "2h", 0.5, 0.5, 0.1507]], "relaxed_in": "r²SCAN", "starting_structure": "a calculated one from the Alexandria database"}, "ground_state": {"method": "r²SCAN", "program": "dft", "energy_above_hull_meV_per_atom": 46, "magnetic_order": "ferromagnetic"}, "notes_on_the_results": {"notes": ["The free electrons' plasma energy is 3.16 eV (3.5 across c and 2.3 along c). The plasmon is given for light polarised across c, where the crystal conducts best. That polarisation's ε₁ first rises through zero at 0.86 eV, but with an ε₂ of 24 that is too damped to count as a plasmon. The lowest zero that is sharp, or has little loss, is the plasmon at 12.58 eV.", "For light polarised across c, the ε₂ of the transitions between bands is already over 1 at 0.3 eV, the lowest energy that is looked at, so no onset is given. A clear window, in which it stays under 1 just above the plasmon, is looked for only where the plasmon lies under 5 eV.", "At 633 nm, depending on the polarisation, it reflects 44% across c and 49% along c, a contrast of 5 points.", "The absorption of a small sphere of it in water has no strong, clear peak between 0.5 and 5 eV, but rises to 101 μm² per μm³ by 5 eV. The sphere's plasmon needs ε₁ near −3.5 and a small ε₂.", "From 2.16 eV to 2.47 eV, ε₁ is negative for one polarisation and positive for another, and that is the widest of several such stretches. But to count as hyperbolic it has to be larger in size than ε₂ in both, and no such range is 0.05 eV wide. Within that stretch it comes nearest at 2.32 eV, where ε is 1.5 + 15i across c and −1.1 + 15i along c."]}, "run_times": {"this_property": ["r²SCAN single point with independent-particle optics (6 atoms, 784 k-points, 196-point k-mesh for the optics, 100 bands, k·p interpolation between the k-points, spin-polarised): 1.9 min on 4 vCPUs (Intel Xeon)."]}}